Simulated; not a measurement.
{"formula": "Ti4Nb2Mo", "space_group": "P-1", "property": "Bader charges", "method": {"name": "r²SCAN, with Bader's analysis of the density", "program": "our DFT code", "known_error": "In our tests on over 100 crystals, our DFT code's and VASP's mean charges of an element differed by 0.01 e in the median, and by about 0.3 e at most, in perchlorates, where our DFT code's match a calculation with all the electrons."}, "notes": ["Sites are numbered by element in the order of the structure's list, and are given only where an element's atoms differ by 0.05 e or more.", "A Bader charge is not an oxidation state: in a salt it's usually smaller, and in an alloy it also counts how the atoms share the space.", "Our own script averages the atoms' charges, and gives any maximum of the density on a bond between two like atoms of a non-metal or metalloid to those atoms.", "Electrons between the atoms, as in an electride, count as an atom's unless the density has a maximum there."], "structure": {"cell": {"a": 2.859, "b": 6.949, "c": 6.999, "alpha": 116.02, "beta": 98.26, "gamma": 99.39}, "sites": [["Ti", "2i", 0.2108, 0.7243, 0.1397], ["Ti", "2i", 0.445, 0.5826, 0.7258], ["Nb", "2i", 0.0977, 0.8595, 0.5782], ["Mo", "1a", 0, 0, 0]], "relaxed_in": "r²SCAN", "starting_structure": "a calculated one from the Alexandria database"}, "values": {"mean_charges_e": {"Ti": 0.58, "Nb": -0.55, "Mo": -1.23}, "charges_of_unlike_sites_e": {"Ti1": 0.54, "Ti2": 0.62}, "mean_basin_volumes_Å3": {"Ti": 14.0, "Nb": 20.9, "Mo": 21.6}}, "ground_state": {"method": "r²SCAN", "program": "our DFT code", "energy_above_hull_meV_per_atom": 44, "magnetic_order": "none"}, "run_times": {"this_property": ["Our DFT code, r²SCAN single point with Bader charges (7 atoms, 833 k-points): 17 s on 16 vCPUs (AMD EPYC)."]}}